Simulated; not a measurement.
{"formula": "SrF2", "space_group": "Fm-3m", "property": "the elastic constants, and the bulk, shear and Young's moduli", "method": {"name": "small strains, starting from the crystal as relaxed in LDA", "program": "our DFT code", "run_in": "LDA", "as_run": ["Our DFT code strained the relaxed crystal, in LDA."], "in_general": "The cell is strained slightly along each independent direction, its atoms are relaxed, and the elastic constants are read from the stresses, in the ground state's own method and magnetic order. The moduli are Hill's means for a dense polycrystal at 0 K. They say how a perfect crystal gives at first, and nothing of when it yields or breaks. Our DFT code, VASP or ABINIT gives the forces and stresses, and our own scripts fit the constants to them. Outside our DFT code they also relax the atoms, and they correct VASP's stress for its cutoff."}, "notes": ["Our DFT code strained the relaxed crystal, in LDA."], "values": {"bulk_modulus_in_GPa": 85, "shear_modulus_in_GPa": 38, "Young's_modulus_in_GPa": 99}, "structure": {"cell": {"a": 5.664}, "sites": [["Sr", "4a", 0, 0, 0], ["F", "8c", 0.25, 0.25, 0.25]], "relaxed_in": "LDA", "starting_structure": "a measured one from the Crystallography Open Database"}, "notes_on_the_results": {"notes": ["Elastic constants in GPa (atoms relaxed under strains of about 1%): C₁₁ = 140, C₁₂ = 58.0, C₄₄ = 35.9.", "A polycrystal, by Hill's mean: bulk modulus 85.3 GPa, shear modulus 37.9 GPa, Young's modulus 99.0 GPa, Poisson's ratio 0.31."]}, "run_times": {"this_calculation": ["Our DFT code, LDA relaxation in a fixed cell for the elastic constants, 2 runs (3 atoms, 7×7×7 k-mesh, 3 steps): 3 s each on 4 vCPUs (Intel Xeon)."]}}